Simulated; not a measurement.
{"formula": "CrN", "space_group": "Fm-3m", "property": "the electronic and static permittivities, Born charges and optical vibrations at Γ", "method": {"name": "the dielectric response, starting from the crystal as relaxed in HSE06+D3", "program": "our DFT code", "run_in": "HSE06+D3", "as_run": ["Our DFT code calculated the response to a field and the vibrations at Γ by perturbation theory in HSE06+D3, for the relaxed crystal, in its magnetic order and averaged over that order's domains. The force constants come from a coarser k-mesh than usual, on which soft polar vibrations come out too soft."], "by_quantity": ["birefringence: HSE06+D3, of the electrons alone, at long wavelengths; in size", "refractive index: HSE06+D3, of the electrons alone, at long wavelengths"], "in_general": "Perturbation theory gives the electronic permittivity and, except in most magnets, the Born charges. Where it can't take the ground state's functional, another stands in. Harmonic vibrations give the ions' part. Against measurements, r²SCAN's electronic permittivity was typically 5% off (HSE06's 2%), at worst 31% high or 66% low, and the top frequency 3%. Across 120 crystals, r²SCAN's static permittivity was typically 4% off below 20, and 21% above. Our DFT code gives the electrons' response and force constants. A repeat uses VASP. Our own scripts take slopes where runs give only forces or Berry phases, impose symmetry and sum rules, find the modes, and apply Gonze and Lee's formulas."}, "notes": ["Our DFT code calculated the response to a field and the vibrations at Γ by perturbation theory in HSE06+D3, for the relaxed crystal, in its magnetic order and averaged over that order's domains. The force constants come from a coarser k-mesh than usual, on which soft polar vibrations come out too soft."], "structure": {"cell": {"a": 4.107}, "sites": [["Cr", "4a", 0, 0, 0], ["N", "4b", 0.5, 0.5, 0.5]], "relaxed_in": "HSE06+D3", "starting_structure": "a measured one from the Crystallography Open Database"}, "values": {"electronic_permittivity": 11.98, "static_permittivity": 31.6, "refractive_index": 3.462, "birefringence": 0, "lowest_optical_vibration_at_Γ_in_cm⁻¹": 444, "highest_vibration_at_Γ_without_the_longitudinal_shift_in_cm⁻¹": 444, "highest_vibration_at_Γ_with_the_longitudinal_shift_in_cm⁻¹": 721}, "notes_on_the_results": {"notes": ["Electronic permittivity ε∞, with the ions held: 11.98. Well below the gap and above the vibrations, the mean gives a refractive index of 3.462.", "Born charges in e, as means over directions: Cr +3.87, N −3.87.", "Static permittivity, with the ions free and the cell held: 31.6. The ions' part comes from the vibration at 444 cm⁻¹, whose kinetic energy is 79% N and 21% Cr.", "Optical vibrations at Γ, without the longitudinal shift, in cm⁻¹: 444* (×3). Those marked * are infrared-active. With the field that a long polar wave brings, the highest frequency in any direction is 721 cm⁻¹."]}, "run_times": {"this_calculation": ["Our DFT code, HSE06+D3 DFPT Γ-point phonons with their ground state (8 atoms, 64 k-points, spin-polarised): 9.8 min on 16 vCPUs (Intel Xeon).", "Our DFT code, HSE06 single point (8 atoms, 108 k-points, spin-polarised): 26 s on 16 vCPUs (AMD EPYC).", "Our DFT code, HSE06 DFPT permittivity and Born charges with their ground state (8 atoms, 108 k-points, spin-polarised): 7.1 min on 16 vCPUs (Intel Xeon).", "Our DFT code, HSE06 DFPT permittivity and Born charges with their ground state (8 atoms, 432 k-points, 1,176-point k-mesh for the field's response in a reduced basis, 48-point k-mesh for the exact exchange in that response, spin-polarised): 47 min on 32 vCPUs (Intel Xeon).", "Together these used 30 vCPU-hours."]}}